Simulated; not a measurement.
{"material": "amorphous SiO₂/largely crystalline HfO₂ with an oxide layer of 50% Ga and 50% Mo", "family": "dipole layers between amorphous silica and largely crystalline hafnia", "design": {"dopant": "Ga", "codopant": "Mo", "share": 50}, "added_cations_1e14_per_cm2": {"Ga": 3.63, "Mo": 3.63}, "method": "Learned potentials made this structure. NEP89 quenched the two films, and PET-MAD relaxed them, and then, with every mass set to 25 u, melted the middle of the stack at 5000 K, held it at 3200 K for 4.5 ps, cooled it to 1400 K in 9 ps and then to 100 K, and relaxed it. r²SCAN at 500 eV (PAW, Γ point, dipole correction) then relaxed it for up to 12 steps, towards 0.12 eV/Å. Atoms tagged 0 stayed where the potentials put them, and those tagged 2 moved as one body. The undoped stacks' and crystalline oxides' values were calculated beforehand in the DFT code, with the same PAW files. A threshold shift is the vacuum step of a blank, which is the same stack with a layer of HfO₂, less this stack's.", "check_against_measurements": "This method missed its check: for six elements, differences between mean shifts were 0.32 V off, where 0.25 was allowed and predicting no change gives 0.44. That supports a large change's direction, and not its size. The other quantities are unchecked. No measured shift was compared for Ga. No measured shift was compared for Mo.", "limits": "There is no silicon channel, gate metal or fixed charge, and the layer was put at the interface by hand. The potentials have no explicit long-range electrostatics. PET-MAD's energies favour large dipoles more than r²SCAN's do, so it probably exaggerates differences between layers. The slab's free faces can set its gap. The melt's height is fixed by an assumed volume for each oxide, which the added thickness mostly repeats.", "note": "This is one small glass. Its step scatters from glass to glass by 0.6 to 1.2 V, depending on the layer, so only the mean of many is a prediction. A state's shares are as the DFT code divides it among the atoms, and another division would give other shares.", "zero_of_the_shifts": "The blank only adds HfO₂ to HfO₂, which should shift nothing, yet its vacuum step lies 0.26 ± 0.05 V from that of the stack with no layer, for an unknown cause. So the zero of these shifts is unsure by about that much, and those from the blank were mostly more negative than the measured ones.", "threshold_shift_of_all_cells_V": {"mean": -0.004, "standard_error": 0.075, "cells": 128, "mean_from_the_stack_with_no_layer": 0.261}, "r2SCAN": {"vacuum_step_hafnia_less_silica_eV": -0.103, "slab_gap_eV": 2.219, "highest_filled_state_shares": {"Si": 0.0, "O": 0.95, "Hf": 0.05, "Mo": 0.0, "Ga": 0.0}, "lowest_empty_state_shares": {"Si": 0.01, "O": 0.41, "Hf": 0.01, "Mo": 0.57, "Ga": 0.0}, "threshold_shift_V": -0.293, "largest_force_left_eV_per_angstrom": 0.108, "dopants": {"Ga": {"effective_coordination_number": 4.06, "oxygen_bond_angstrom": 1.872, "share_of_its_oxygens_on_Si": 0.24, "share_of_its_oxygens_on_Hf": 0.88}, "Mo": {"effective_coordination_number": 3.99, "oxygen_bond_angstrom": 1.776, "share_of_its_oxygens_on_Si": 0.25, "share_of_its_oxygens_on_Hf": 0.56}}, "Si_O_Si_bridges": 41, "oxygens_on_one_Si": 14, "O_O_bonds": 0}, "structure_from_the_learned_potentials": {"cell_angstrom": [10.5, 10.5, 31.0], "elements": "Si O O Si Si Si Si O O Si Si O Si O O O O O O Si O O Si O O O O Si O Si O Si O O O O O O Si O O O Si O Si O Si Si O Si O Si Si O O Si O O O O O O O Si O Si O O O O O O O O O O Hf O O O O O O Hf Hf O Hf Hf Hf Hf O Hf O O Hf Hf Hf O O O O O O Hf Hf O O O O O O O Hf O O Hf O O O O O Hf O Hf O O O O O O O Hf O Hf O Hf Hf O O O Hf O Hf Hf O O O Mo O Ga O O O Ga Ga O O Mo O O O Ga O Mo O O Mo O O O", "tags": "11100111110010101000110110011010100010101011100001110010100110110111010111121121121111111211121121112122112111212211122121112212122112112111221111111111111111111111111111", "positions_angstrom": [[0.331, 0.97, 13.475], [4.188, 4.822, 10.62], [3.928, 9.598, 12.589], [3.596, 3.694, 6.749], [5.059, 10.08, 8.569], [7.442, 3.706, 12.453], [10.151, 3.953, 12.935], [10.264, 10.301, 12.5], [5.984, 0.407, 19.173], [1.966, 7.43, 11.496], [6.963, 6.134, 8.336], [6.933, 4.547, 8.627], [10.116, 9.501, 11.097], [4.485, 0.013, 5.359], [4.395, 6.257, 13.697], [4.47, 0.942, 7.873], [7.242, 2.247, 13.31], [0.477, 1.61, 8.016], [4.698, 9.013, 7.421], [1.615, 8.083, 7.208], [3.48, 7.719, 10.914], [10.21, 5.837, 9.467], [4.222, 6.594, 6.702], [0.026, 4.043, 11.388], [3.227, 0.72, 19.304], [10.227, 4.294, 7.358], [6.672, 10.283, 8.736], [4.415, 9.031, 11.19], [3.009, 3.625, 13.207], [5.058, 1.201, 6.356], [10.092, 2.379, 13.213], [3.952, 9.093, 5.958], [10.122, 0.046, 9.869], [4.401, 7.62, 5.421], [2.312, 8.982, 5.999], [0.42, 6.954, 7.136], [8.587, 8.33, 14.674], [8.428, 6.353, 7.634], [4.233, 3.394, 9.875], [5.656, 6.439, 7.444], [0.826, 8.429, 10.922], [4.059, 3.789, 8.297], [3.149, 2.114, 12.438], [3.292, 2.39, 10.849], [7.136, 3.215, 9.52], [4.502, 2.638, 5.905], [7.608, 0.792, 7.837], [0.862, 3.185, 7.833], [8.03, 2.126, 8.708], [7.331, 7.886, 10.993], [6.774, 6.124, 15.086], [0.754, 4.894, 10.268], [9.959, 5.845, 7.875], [2.048, 3.235, 6.733], [8.685, 8.744, 10.968], [10.395, 0.1, 8.27], [7.027, 6.978, 9.709], [1.39, 3.783, 9.26], [3.802, 5.15, 6.101], [4.216, 9.987, 9.915], [4.613, 1.612, 13.015], [8.996, 0.065, 7.408], [8.522, 5.671, 17.225], [2.011, 4.056, 14.529], [0.916, 9.347, 8.009], [7.888, 4.191, 17.134], [5.676, 2.634, 9.915], [6.008, 8.767, 11.216], [6.688, 1.162, 6.521], [1.746, 5.906, 11.013], [2.917, 7.122, 7.617], [6.051, 4.4, 12.59], [0.717, 8.837, 20.538], [4.023, 10.319, 21.719], [4.078, 7.569, 15.895], [6.862, 0.179, 25.641], [7.664, 7.1, 18.294], [9.481, 2.453, 20.775], [8.791, 5.955, 24.001], [0.407, 5.863, 20.66], [3.211, 3.405, 18.459], [10.056, 3.915, 23.26], [0.757, 4.776, 13.795], [6.894, 10.136, 20.89], [4.834, 4.639, 18.941], [4.525, 8.395, 19.588], [2.784, 9.437, 20.391], [0.844, 6.9, 19.091], [0.359, 2.28, 22.373], [5.389, 5.755, 24.511], [6.526, 8.378, 21.72], [5.658, 2.292, 22.846], [1.359, 5.726, 17.695], [3.702, 9.347, 24.469], [6.737, 10.122, 17.45], [10.435, 5.895, 22.604], [7.728, 7.533, 23.295], [2.268, 8.338, 18.561], [5.946, 3.061, 19.353], [1.778, 0.898, 17.102], [6.774, 4.757, 25.485], [3.928, 1.618, 15.483], [0.494, 7.456, 23.765], [5.622, 9.798, 24.451], [3.646, 8.186, 13.997], [6.073, 6.177, 22.691], [7.535, 2.622, 23.551], [3.308, 7.777, 21.872], [6.685, 8.188, 16.993], [4.058, 5.236, 20.743], [2.113, 2.418, 23.386], [9.23, 7.531, 21.919], [2.866, 0.49, 23.214], [6.187, 7.826, 24.621], [1.348, 3.076, 15.631], [5.104, 7.048, 21.062], [6.892, 1.773, 21.152], [6.507, 0.211, 22.834], [4.747, 4.042, 23.488], [2.569, 9.634, 15.054], [3.635, 6.487, 25.013], [3.032, 4.077, 22.22], [3.012, 4.837, 15.537], [10.098, 1.664, 16.76], [8.67, 9.213, 23.912], [10.014, 0.747, 23.356], [1.585, 3.343, 20.959], [9.026, 2.342, 25.59], [6.294, 6.227, 19.513], [1.962, 5.581, 22.978], [4.582, 1.233, 24.037], [9.642, 9.663, 19.319], [8.294, 3.581, 18.63], [8.304, 0.871, 24.472], [9.647, 7.771, 18.494], [10.283, 9.224, 22.609], [8.428, 3.998, 24.686], [8.892, 10.186, 21.097], [1.497, 0.721, 21.349], [7.607, 9.066, 19.184], [2.585, 7.614, 23.769], [1.58, 9.545, 23.517], [1.633, 2.007, 19.434], [4.874, 5.656, 15.77], [4.261, 2.5, 21.38], [0.54, 3.026, 18.047], [4.457, 9.87, 17.164], [7.198, 7.555, 14.111], [6.407, 0.844, 15.672], [4.401, 5.051, 12.365], [8.632, 3.05, 16.245], [0.171, 0.734, 18.829], [1.909, 1.254, 12.988], [3.924, 7.952, 17.776], [4.756, 1.66, 19.783], [7.719, 4.506, 21.261], [8.65, 4.499, 13.188], [5.808, 1.958, 14.403], [5.489, 3.528, 14.987], [2.017, 7.523, 13.098], [4.257, 6.074, 17.706], [1.861, 4.083, 17.225], [7.449, 6.985, 12.357], [7.884, 3.116, 20.32], [8.642, 0.269, 17.452], [6.24, 4.512, 17.148], [3.153, 0.273, 16.258], [0.041, 0.696, 15.037], [5.853, 8.687, 14.134], [7.896, 3.444, 10.932]]}, "structure_after_r2SCAN": {"cell_angstrom": [10.5, 10.5, 31.0], "elements": "Si O O Si Si Si Si O O Si Si O Si O O O O O O Si O O Si O O O O Si O Si O Si O O O O O O Si O O O Si O Si O Si Si O Si O Si Si O O Si O O O O O O O Si O Si O O O O O O O O O O Hf O O O O O O Hf Hf O Hf Hf Hf Hf O Hf O O Hf Hf Hf O O O O O O Hf Hf O O O O O O O Hf O O Hf O O O O O Hf O Hf O O O O O O O Hf O Hf O Hf Hf O O O Hf O Hf Hf O O O Mo O Ga O O O Ga Ga O O Mo O O O Ga O Mo O O Mo O O O", "tags": "11100111110010101000110110011010100010101011100001110010100110110111010111121121121111111211121121112122112111212211122121112212122112112111221111111111111111111111111111", "positions_angstrom": [[0.432, 0.86, 13.468], [4.224, 4.758, 10.656], [4.053, 9.474, 12.654], [3.596, 3.694, 6.749], [5.059, 10.08, 8.569], [7.51, 3.593, 12.473], [10.238, 3.878, 12.986], [10.313, 10.219, 12.493], [6.17, 0.203, 19.211], [2.089, 7.408, 11.463], [6.963, 6.134, 8.336], [6.933, 4.547, 8.627], [10.206, 9.444, 11.076], [4.485, 0.013, 5.359], [4.469, 6.113, 13.73], [4.47, 0.942, 7.873], [7.323, 2.115, 13.282], [0.477, 1.61, 8.016], [4.698, 9.013, 7.421], [1.615, 8.083, 7.208], [3.623, 7.668, 10.915], [10.2, 5.82, 9.471], [4.222, 6.594, 6.702], [0.084, 4.097, 11.444], [3.411, 0.502, 19.362], [10.227, 4.294, 7.358], [6.672, 10.283, 8.736], [4.54, 8.986, 11.223], [3.06, 3.492, 13.229], [5.058, 1.201, 6.356], [10.241, 2.29, 13.182], [3.952, 9.093, 5.958], [10.141, 0.022, 9.87], [4.401, 7.62, 5.421], [2.312, 8.982, 5.999], [0.42, 6.954, 7.136], [8.684, 8.148, 14.678], [8.428, 6.353, 7.634], [4.249, 3.355, 9.87], [5.656, 6.439, 7.444], [0.982, 8.452, 10.892], [4.059, 3.789, 8.297], [3.225, 2.002, 12.436], [3.33, 2.325, 10.846], [7.151, 3.217, 9.524], [4.502, 2.638, 5.905], [7.608, 0.792, 7.837], [0.862, 3.185, 7.833], [8.03, 2.126, 8.708], [7.416, 7.834, 10.999], [6.861, 5.951, 15.08], [0.772, 4.904, 10.269], [9.959, 5.845, 7.875], [2.048, 3.235, 6.733], [8.815, 8.614, 10.942], [10.395, 0.1, 8.27], [7.023, 6.976, 9.704], [1.39, 3.783, 9.26], [3.802, 5.15, 6.101], [4.288, 9.956, 9.958], [4.692, 1.509, 12.999], [8.996, 0.065, 7.408], [8.622, 5.52, 17.153], [2.105, 3.905, 14.583], [0.916, 9.347, 8.009], [8.033, 4.018, 17.204], [5.698, 2.611, 9.897], [6.143, 8.781, 11.257], [6.688, 1.162, 6.521], [1.817, 5.917, 10.921], [2.917, 7.122, 7.617], [6.119, 4.286, 12.625], [0.917, 8.596, 20.601], [4.246, 10.078, 21.769], [4.182, 7.379, 15.934], [7.078, -0.061, 25.696], [7.839, 6.906, 18.33], [9.705, 2.249, 20.8], [9.008, 5.715, 24.056], [0.623, 5.619, 20.728], [3.397, 3.178, 18.488], [10.272, 3.675, 23.315], [0.838, 4.656, 13.897], [7.072, 9.904, 20.94], [5.018, 4.405, 18.974], [4.75, 8.19, 19.639], [2.997, 9.192, 20.458], [1.05, 6.664, 19.166], [0.564, 2.045, 22.439], [5.605, 5.515, 24.566], [6.743, 8.139, 21.763], [5.874, 2.064, 22.909], [1.548, 5.485, 17.776], [3.918, 9.107, 24.524], [6.906, 9.932, 17.483], [10.65, 5.652, 22.669], [7.944, 7.293, 23.35], [2.474, 8.106, 18.638], [6.146, 2.848, 19.426], [1.93, 0.702, 17.14], [6.99, 4.517, 25.54], [4.052, 1.429, 15.475], [0.71, 7.216, 23.82], [5.838, 9.558, 24.506], [3.747, 8.032, 14.036], [6.26, 5.941, 22.737], [7.752, 2.382, 23.607], [3.527, 7.536, 21.92], [6.817, 7.996, 17.05], [4.264, 4.996, 20.785], [2.33, 2.178, 23.441], [9.441, 7.289, 21.979], [3.082, 0.25, 23.269], [6.403, 7.586, 24.676], [1.479, 2.884, 15.665], [5.327, 6.803, 21.109], [7.117, 1.544, 21.197], [6.723, -0.029, 22.889], [4.964, 3.802, 23.543], [2.679, 9.468, 15.104], [3.851, 6.247, 25.068], [3.243, 3.841, 22.277], [3.142, 4.655, 15.579], [10.252, 1.442, 16.818], [8.886, 8.973, 23.968], [10.23, 0.507, 23.411], [1.805, 3.095, 21.021], [9.242, 2.102, 25.646], [6.507, 5.999, 19.559], [2.178, 5.341, 23.034], [4.798, 0.993, 24.093], [9.839, 9.405, 19.406], [8.464, 3.606, 18.767], [8.52, 0.631, 24.527], [9.833, 7.504, 18.586], [10.496, 8.98, 22.678], [8.644, 3.758, 24.741], [9.077, 9.936, 21.164], [1.697, 0.48, 21.403], [7.802, 8.866, 19.212], [2.801, 7.374, 23.824], [1.796, 9.305, 23.572], [1.796, 1.758, 19.501], [4.997, 5.469, 15.811], [4.466, 2.242, 21.452], [0.697, 2.785, 18.109], [4.623, 9.7, 17.192], [7.288, 7.388, 14.115], [6.534, 0.692, 15.664], [4.471, 4.92, 12.399], [8.778, 2.831, 16.385], [0.343, 0.473, 18.883], [2.01, 1.096, 12.969], [4.13, 7.759, 17.826], [4.945, 1.443, 19.834], [7.915, 4.237, 21.45], [8.716, 4.359, 13.25], [5.902, 1.799, 14.404], [5.604, 3.367, 14.997], [2.125, 7.434, 13.068], [4.474, 5.887, 17.757], [2.015, 3.838, 17.292], [7.514, 6.882, 12.33], [8.089, 2.923, 20.402], [8.803, 0.061, 17.462], [6.379, 4.262, 17.188], [3.308, 0.087, 16.294], [0.154, 0.566, 15.025], [5.951, 8.525, 14.193], [7.938, 3.427, 10.925]]}, "run_times": ["melt and quench of 2 cells with the learned potential PET-MAD, 64 runs (170 atoms): 2,516 to 6,238 s each on 4 vCPUs (AMD EPYC, Intel Xeon).", "r²SCAN relaxation, 128 runs (170 atoms): 104 to 777 s each on 16 vCPUs (AMD EPYC, Intel Xeon).", "HSE06 single point, 4 runs (170 atoms): 717 to 987 s each on 16 vCPUs (AMD EPYC, Intel Xeon)."]}